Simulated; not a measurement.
{"reaction": "[SnF₂(OH)₂(H₂O)₂] + 2 H⁺ + 2 e⁻ ⇌ [SnF₂(H₂O)] + 3 H₂O", "what": "Reduction of Sn(IV) with 2 × fluoride, at a net charge of 0, to Sn(II), with a proton for each electron", "ligand": {"name": "fluoride", "as_a_neutral_molecule": "HF", "SMILES_without_its_movable_protons,_and_with_its_donors_numbered": "[F-:1]"}, "about": "An equilibrium in water at 25 °C and infinite dilution, of the sort that decides what wet etches, cleans and polishes dissolve and keep in solution. A complex here has one central atom, and is given in its lowest form found, with whatever number of bound waters that has. Ions and ligands are crossed to fill series, so many of these species would really precipitate, polymerise or react further, or form too slowly to be seen, and none of that is considered.", "series": ["Reduction of M(IV) with 2 × fluoride, at a net charge of 0, to M(II), with a proton for each electron", "Reduction of Sn(IV) with 2 × L, at a net charge of 0, to Sn(II), with a proton for each electron", "Reduction of Sn(IV) with n × fluoride, at a net charge of 0, to Sn(II), with a proton for each electron", "Reduction of Sn(IV) with 2 × fluoride, at a net charge of q, to Sn(II), with a proton for each electron"], "method": {"solvent": "There are two models of the water, both inside a continuum. The fuller one gives each solute 12 explicit outer waters, beyond any that are bound to its centre. The other has no outer waters. The continuum has no hydrogen bonds, and hydrates small or highly charged ions too weakly, so without outer waters a reaction that neutralises charge is often too favourable by many powers of ten.", "structures": "The learned potential OrbMol-v2, with a cheap continuum and corrections from DFT, searched the number of bound waters, the donors, the protons' places, the shape and the conformation. The lowest forms were then relaxed in B3LYP-D4 by PySCF, in C-PCM water with SMD's radii, with def2-SVP on H to F, def2-TZVP on heavier atoms (less the main groups' f functions), and diffuse functions on N, chalcogens and halogens. They were ranked by their free energy in ωB97M-V, the main method, less 8 kJ/mol for each bound water, which is our estimate of its gain from outer waters. The lowest was given outer waters, as were any close second and any likely form with one or two more bound waters, which may last only among outer ones. The lowest of those was then taken, by that method and the potential's vibrations, or by DFT's own where those were in doubt. It's used in every method. The model with no outer waters uses the form from which that cluster was begun, which needn't be its own lowest. Except under its clusters, a species is described below as it is with no outer waters.", "outer_waters": "The learned potential searched about 250 arrangements of the outer waters on that form, and B3LYP-D4 relaxed the whole of the likeliest cluster in which the solute keeps its protons and ligands. Its vibrations are from one-sided differences of DFT's forces, less the potential's estimate of their anharmonic error. A solute X has the chemical potential of X(H₂O)₁₂, less that of (H₂O)₁₂ at a twelfth of the liquid's concentration. One minimum so stands for the liquid's many arrangements. Bound waters may come off as it relaxes, which leaves more than 12 outer ones, and those further ones are subtracted at water's own chemical potential. The solute's conformation isn't searched again among the waters, so it may keep an inner hydrogen bond that they would really open. A free ligand, or an ion with only water's ligands, usually has the mean of two or three independent searches. Any CCSD(T) value with outer waters is ωB97M-V's, plus what CCSD(T) changes in the reaction without them, in which each proton is for this counted as H₃O⁺ less H₂O. There is none if a species has another form among the waters.", "free_energies": "All methods share the terms for nuclear motion: a rigid rotor with B3LYP-D4's unscaled harmonic vibrations, from differences of its forces, with Grimme's free-rotor entropy for modes under about 100 cm⁻¹. Small imaginary wavenumbers, which waters' nearly free turns often give, count as real. The terms include the spin's multiplicity and the symmetry number, which for a complex and its clusters is that of its donors on the nearest ideal polyhedron, halved if it's chiral and its ligand isn't. A linear complex has the whole molecule's, if that is larger. Other forms, conformers and orbital degeneracy aren't counted. Solutes are at 1 mol/L, and water is the pure liquid.", "energies": "Final energies are single points by PySCF, in the def2-TZVPD basis with density fitting, in SMD's continuum of water at 25 °C, with SMD18's radii for Br and I and at least 2 Å for each metal. Elements past Kr have def2's scalar-relativistic core potentials, and there is no other relativity, no spin–orbit coupling and no counterpoise correction. The second continuum is C-PCM, with 1.2 times the van der Waals radii (1.32 Å for H, and at least 2.4 Å for metals) and no surface tensions. The values in a vacuum are on the same structures. There most ions with two or more negative charges don't bind their last electrons, which only the basis holds in. CCSD(T) is a composite estimate of its basis limit in a vacuum, with ωB97M-V's solvation energy added: Hartree–Fock in quadruple zeta, MP2's correlation extrapolated from triple and quadruple zeta (both by PySCF), and Psi4's DLPNO-CCSD(T) less its local MP2 in triple zeta, with its normal cut-offs, but for a tight one on pairs and looser ones on triples. The bases are jun-cc-pV(n+d)Z for H, B to F and Al to Cl, cc-pwCVnZ for the d block, and aug-cc-pwCVnZ less its highest diffuse shell for the heavier p block, with core potentials from Cu on. The d block's outer cores and the heavier p block's d shells are correlated, and other cores are frozen. On 14 small reactions of ours, the local approximation was 0.014 eV (0.6% of their mean size) from canonical CCSD(T) on average, and at most 0.04 eV (3%), and bound every complex a little too weakly.", "water": "With outer waters, a water molecule's chemical potential is the step from (H₂O)₁₂ to (H₂O)₁₃, by the means of about 16 searches of each. Without them, it's that of one molecule in the continuum, at 55.34 mol/L.", "electrons": "The electron is at the standard hydrogen electrode, with H₂ gas at 1 bar calculated in the same method.", "properties": "Charges, spins and Wiberg's bond orders are of ωB97M-V's orbitals in SMD, in intrinsic atomic orbitals that are built on the free atoms' Hartree–Fock orbitals. The frontier levels are that calculation's too, where the lowest empty one is often a diffuse state, and the dipole is about the centre of mass.", "tests": "Of 464 species that were searched again with twice the starts, 13 came out over 14 kJ/mol lower with outer waters, which is 2.5 powers of ten in a constant, and 13 as much higher. The largest fall was 25 kJ/mol. Of 925 searches of outer waters on ions that had several, 1 ended over 25 kJ/mol above their middle one, or the lower of two. Such a stray is left out, but wouldn't be noticed in a complex with a ligand, which nearly always has only one. In 189 reactions with no outer waters, ωB97M-V/def2-QZVPPD was 2.9 kJ/mol from the main method on average (4.2% of their free energies' mean size). In 189 reactions with no outer waters, ωB97M-V by Psi4 was 0.9 kJ/mol from the main method on average (1.3% of their free energies' mean size).", "runs": "The runs below include those on rival forms, whose warnings needn't apply to the forms that are used."}, "results": [{"model": "with 12 outer waters", "equation": "[SnF₂(OH)₂(H₂O)₂] + 2 H⁺ + 2 e⁻ ⇌ [SnF₂(H₂O)] + 3 H₂O", "known_error": "Against 76 potentials that were measured, or follow from measured constants, ωB97M-V's values with 12 outer waters were 0.20 V off on average (34% of their mean size), with a mean error of +0.12. The other methods' average misses were: PBE0-D3(BJ) 0.19, r²SCAN-D4 0.31, CCSD(T) 0.08 (on 12). Between like-charged cases that differ only in the ion or the ligand, the 104 changes were off by 35% of their measured mean size, and 96% of the 83 of 0.2 V or more had the right sign. Within one oxidation state, the 46 changes were off by 14% of their measured mean size, and 100% of the 35 of 0.2 V or more had the right sign. The check of ωB97M-V, whose marks were 0.3 V, 50% and 85%, was passed. For the 4 with this case's charges, the mean error was +0.08. For the 4 with this ion, the mean error was −0.08. Too few have this ligand to give an error for those.", "scatter": "Independent searches of one solute's outer waters scatter by about 6 kJ/mol, which here is a standard deviation of about 0.04 in the value.", "standard potential against the hydrogen electrode, in V": {"ωB97M-V": 0.14, "PBE0-D3(BJ)": 0.28, "r²SCAN-D4": 0.09, "CCSD(T)": 0.1}, "agreement": "The 4 methods agree in sign, and span 0.19, or 136% of ωB97M-V's value. They share the structures and the model of the water, whose errors aren't in that spread."}, {"model": "with no outer waters", "equation": "[SnF₂(OH)₂(H₂O)₂] + 2 H⁺ + 2 e⁻ ⇌ [SnF₂(H₂O)] + 3 H₂O", "known_error": "Against 76 potentials that were measured, or follow from measured constants, ωB97M-V's values with no outer waters were 0.47 V off on average (83% of their mean size), with a mean error of +0.43. The other methods' average misses were: PBE0-D3(BJ) 0.36, r²SCAN-D4 0.27, LC-ωPBE-D3(BJ) 0.44, CCSD(T) 0.29 (on 12). Between like-charged cases that differ only in the ion or the ligand, the 104 changes were off by 29% of their measured mean size, and 99% of the 83 of 0.2 V or more had the right sign. Within one oxidation state, the 46 changes were off by 18% of their measured mean size, and 100% of the 35 of 0.2 V or more had the right sign. The check of ωB97M-V, whose marks were 0.3 V, 50% and 85%, was missed. For the 4 with this case's charges, the mean error was +0.25. For the 4 with this ion, the mean error was +0.70. Too few have this ligand to give an error for those.", "standard potential against the hydrogen electrode, in V": {"ωB97M-V": 0.39, "PBE0-D3(BJ)": 0.46, "r²SCAN-D4": 0.28, "LC-ωPBE-D3(BJ)": 0.32, "CCSD(T)": 0.35}, "agreement": "The 5 methods agree in sign, and span 0.18, or 46% of ωB97M-V's value. They share the structures and the model of the water, whose errors aren't in that spread.", "in_another_continuum": {"ωB97M-V in C-PCM": 0.36}}], "change_per_unit_of_pH_V": -0.059, "free_energy's_parts_kJ_per_mol, with H₂ as the reductant": {"ωB97M-V energy in a vacuum": -23.3, "ωB97M-V SMD solvation": -18.5, "B3LYP-D4 nuclear motion, with spin and symmetry": -33.9, "total with no outer waters": -75.6, "ωB97M-V change to the model with outer waters": 48.1, "total with 12 outer waters": -27.5}, "species": [{"species": "[SnF₂(OH)₂(H₂O)₂]", "spin": "singlet", "coordination_number": 6, "shape": "octahedral", "opposite_each_other": ["F and H₂O", "F and OH", "H₂O and OH"], "bonds_to_the_centre": [{"donor": "F", "B3LYP-D4_lengths_Å": [1.992, 1.993], "ωB97M-V_bond_orders": [0.49, 0.48]}, {"donor": "OH", "B3LYP-D4_lengths_Å": [2.006, 2.006], "ωB97M-V_bond_orders": [0.62, 0.64]}, {"donor": "H₂O", "B3LYP-D4_lengths_Å": [2.236, 2.246], "ωB97M-V_bond_orders": [0.3, 0.29]}], "ωB97M-V_charges_e": {"Sn": 2.06, "F, on average": -0.67, "OH, on average": -0.56, "H₂O, on average": 0.2}, "most_positive_proton": {"on": "O", "ωB97M-V_charge_e": 0.448, "B3LYP-D4_bond_length_Å": 0.974}, "ωB97M-V_levels_eV": {"highest filled": -11.124, "lowest empty": 0.122}, "ωB97M-V_dipole_D": 14.44, "ωB97M-V_SMD_solvation_energy_kJ_per_mol": -186.8, "CCSD_T1_diagnostic": 0.0142, "B3LYP-D4_zero_point_energy_kJ_per_mol": 206.9, "symmetry_number": 0.5, "searched": {"relaxations by the learned potential": 264, "constitutions ranked by DFT": 12, "forms that DFT began to relax": 8}, "B3LYP-D4_harmonic_wavenumbers_cm⁻¹": "88 106 114 118 126 150 158 174 180 189 193 204 206 302 322 466 475 506 525 566 576 678 692 863 890 1568 1570 3713 3720 3779 3786 3788 3793", "B3LYP-D4_atoms_Å": "Sn 0.000 0.000 0.000; F -1.141 -1.576 0.433; F 0.444 0.271 1.923; O 1.672 -1.039 -0.390; O -0.810 -0.391 -2.058; O 0.477 1.840 -0.639; O -1.940 1.028 0.425; H -2.113 1.835 -0.092; H -1.640 -0.898 -2.108; H 1.401 1.858 -0.936; H 1.683 -1.351 -1.309; H -2.737 0.474 0.351; H -0.942 0.406 -2.603", "its_clusters_with_outer_waters": [{"hydrogen_bonds_given_to_the_outer_waters": 6, "hydrogen_bonds_taken_from_them": 5, "ωB97M-V_charge_on_them_e": 0.19, "B3LYP-D4_bonds_to_the_centre_Å": {"F": [2.028, 2.031], "OH": [2.021, 2.027], "H₂O": [2.143, 2.16]}, "ωB97M-V_chemical_potential_less_that_with_no_outer_waters_kJ_per_mol": -32.8}], "the_first_cluster's_B3LYP-D4_atoms_Å": "Sn 0.000 0.000 0.000; F -0.636 -1.612 1.059; F 0.850 0.680 1.711; O 1.631 -1.052 -0.565; O -1.187 -0.825 -1.605; O 0.353 1.694 -1.056; O -1.808 0.912 0.700; H -2.327 1.416 -0.010; H -2.109 -1.202 -1.333; H 1.309 1.724 -1.273; H 2.306 -0.430 -0.907; H -2.473 0.283 1.120; H -1.345 -0.144 -2.308; O -3.181 -2.255 3.760; H -3.434 -3.176 3.592; H -2.192 -2.264 3.817; O -1.373 1.454 -3.065; H -1.130 1.695 -3.971; H -0.611 1.704 -2.474; O -0.407 -4.163 0.052; H 0.181 -3.963 -0.716; H -0.503 -3.292 0.488; O -3.461 -1.772 -0.926; H -3.347 -2.759 -0.875; H -3.612 -1.468 -0.002; O 3.316 1.760 1.442; H 3.274 2.695 1.694; H 2.413 1.408 1.616; O -3.686 -0.694 1.628; H -3.517 -1.281 2.417; H -4.502 -0.210 1.824; O 3.165 1.275 -1.248; H 3.921 1.564 -1.780; H 3.366 1.532 -0.314; O -3.018 -5.342 -3.485; H -2.693 -6.252 -3.569; H -2.419 -4.821 -4.043; O -3.172 2.189 -1.143; H -4.039 1.770 -1.258; H -2.672 1.988 -1.969; O -2.996 -4.439 -0.833; H -2.976 -4.770 -1.758; H -2.049 -4.408 -0.545; O 1.284 -3.307 -1.977; H 1.427 -2.434 -1.517; H 0.777 -3.088 -2.773; O -0.457 -2.049 3.718; H 0.045 -2.866 3.857; H -0.410 -1.881 2.751"}, {"species": "[SnF₂(H₂O)]", "spin": "singlet", "coordination_number": 3, "shape": "distorted trigonal pyramidal", "bonds_to_the_centre": [{"donor": "F", "B3LYP-D4_lengths_Å": [2.053, 2.053], "ωB97M-V_bond_orders": [0.5, 0.5]}, {"donor": "H₂O", "B3LYP-D4_lengths_Å": [2.37], "ωB97M-V_bond_orders": [0.3]}], "ωB97M-V_charges_e": {"Sn": 1.26, "F, on average": -0.71, "H₂O": 0.16}, "most_positive_proton": {"on": "O", "ωB97M-V_charge_e": 0.437, "B3LYP-D4_bond_length_Å": 0.974}, "ωB97M-V_levels_eV": {"highest filled": -9.903, "lowest empty": 0.668}, "ωB97M-V_dipole_D": 9.49, "ωB97M-V_SMD_solvation_energy_kJ_per_mol": -112.9, "CCSD_T1_diagnostic": 0.0164, "B3LYP-D4_zero_point_energy_kJ_per_mol": 70.2, "symmetry_number": 1, "searched": {"relaxations by the learned potential": 264, "constitutions ranked by DFT": 13, "forms that DFT began to relax": 7}, "other_forms": [{"form": "[SnF₂(H₂O)₂]", "spin": "singlet", "shape": "seesaw", "donors": {"F": 2, "H₂O": 2}, "free_energy_above_it_with_no_outer_waters_kJ_per_mol": {"ωB97M-V": 3.4, "PBE0-D3(BJ)": 4.7, "r²SCAN-D4": 1.5, "LC-ωPBE-D3(BJ)": 6.4}}], "B3LYP-D4_harmonic_wavenumbers_cm⁻¹": "36 126 133 172 244 426 453 463 584 1578 3720 3796", "B3LYP-D4_atoms_Å": "Sn 0.000 0.000 0.000; F 0.136 1.633 -1.237; F -1.456 0.935 1.105; O 1.495 1.235 1.364; H 2.396 1.300 1.000; H 1.605 0.877 2.262", "forms_compared_with_outer_waters": {"about": "Each is from its own search, and as DFT left it. Their free energies are by ωB97M-V and the learned potential's vibrations, and are unsure by about 10 kJ/mol. ", "forms": [{"form": "[SnF₂(H₂O)]", "spin": "singlet", "shape": "trigonal pyramidal", "donors": {"F": 2, "H₂O": 1}, "free_energy_kJ_per_mol": 0}, {"form": "[SnF₂(H₂O)₂]", "spin": "singlet", "shape": "seesaw", "donors": {"F": 2, "H₂O": 2}, "free_energy_kJ_per_mol": 19}]}, "its_clusters_with_outer_waters": [{"hydrogen_bonds_given_to_the_outer_waters": 2, "hydrogen_bonds_taken_from_them": 3, "ωB97M-V_charge_on_them_e": 0.04, "B3LYP-D4_bonds_to_the_centre_Å": {"F": [2.085, 2.102], "H₂O": [2.211]}, "ωB97M-V_chemical_potential_less_that_with_no_outer_waters_kJ_per_mol": -11.8}], "the_first_cluster's_B3LYP-D4_atoms_Å": "Sn 0.000 0.000 0.000; F 0.373 1.422 -1.479; F -1.324 1.348 0.921; O 1.570 1.049 1.151; H 2.486 1.159 0.743; H 1.683 0.874 2.141; O -0.427 3.616 2.074; H -1.125 4.278 1.859; H -0.740 2.767 1.690; O 1.595 4.807 0.631; H 1.869 4.255 -0.140; H 0.887 4.291 1.090; O 3.273 4.582 2.825; H 2.759 4.721 1.994; H 2.614 4.179 3.433; O 1.898 0.727 3.727; H 2.879 0.667 3.841; H 1.656 1.632 4.033; O 5.093 2.724 2.193; H 4.453 3.450 2.448; H 5.967 3.140 2.145; O 3.913 1.491 0.034; H 3.560 2.174 -0.579; H 4.407 1.981 0.733; O 1.180 3.346 4.229; H 0.494 3.489 3.526; H 0.793 3.674 5.054; O -2.170 5.489 1.052; H -2.768 6.083 1.530; H -1.495 6.066 0.609; O 4.644 0.592 3.853; H 5.018 0.771 4.729; H 4.889 1.376 3.301; O 2.340 3.190 -1.484; H 2.467 3.578 -2.363; H 1.591 2.550 -1.569; O -2.891 3.194 -0.448; H -2.355 2.512 0.004; H -2.693 4.019 0.042; O -0.101 6.827 -0.114; H -0.169 6.857 -1.080; H 0.581 6.133 0.077"}], "run_times": ["a search by a learned potential (OrbMol-v2, with a cheap continuum), with single points by B3LYP-D4 in C-PCM water in PySCF, 3 runs (3 to 16 atoms): 18 to 122 s each on 8 vCPUs (AMD EPYC).", "relaxation of the likeliest forms by B3LYP-D4 in C-PCM water, in PySCF, 2 runs (13 to 16 atoms): 123 to 324 s each on 8 vCPUs (AMD EPYC, Intel Xeon).", "a search by a learned potential (OrbMol-v2, with a cheap continuum), with single points and forces by B3LYP-D4 in C-PCM water in PySCF, 2 runs (12 to 16 atoms): 92 to 113 s each on 8 vCPUs (AMD EPYC, Intel Xeon).", "relaxation of the likeliest forms by B3LYP-D4 in C-PCM water, in PySCF, 3 runs (3 to 12 atoms): 17 to 211 s each on 4 vCPUs (AMD EPYC).", "vibrations by B3LYP-D4 in C-PCM water, in PySCF, 4 runs (2 to 9 atoms): 5 to 154 s each on 4 vCPUs (AMD EPYC, Intel Xeon).", "def2-TZVPD single points in PySCF, in four functionals in SMD water, and in ωB97M-V also in C-PCM and a vacuum, 11 runs (2 to 13 atoms): 5 to 281 s each on 4 vCPUs (AMD EPYC, Intel Xeon).", "vibrations by B3LYP-D4 in C-PCM water, in PySCF (13 atoms): 119 s on 16 vCPUs (AMD EPYC).", "a search of outer waters by a learned potential (OrbMol-v2, with a cheap continuum), 4 runs (42 to 49 atoms): 313 to 586 s each on 32 vCPUs (AMD EPYC, Intel Xeon).", "relaxation with outer waters by B3LYP-D4 in C-PCM water, in PySCF, 4 runs (42 to 49 atoms): 444 to 1,410 s each on 16 vCPUs (AMD EPYC, Intel Xeon).", "vibrations with outer waters by B3LYP-D4 in C-PCM water, in PySCF, 3 runs (42 to 49 atoms): 1,308 to 1,352 s each on 32 vCPUs (AMD EPYC).", "def2-TZVPD single points in PySCF, in three functionals in SMD water, 4 runs (42 to 49 atoms): 502 to 941 s each on 16 vCPUs (AMD EPYC).", "a search for forms with more bound waters by a learned potential (OrbMol-v2, with a cheap continuum), with single points by B3LYP-D4 in C-PCM water in PySCF (12 atoms): 20 s on 8 vCPUs (Intel Xeon).", "relaxation by B3LYP-D4 in C-PCM water, in PySCF (2 atoms): 17 s on 4 vCPUs (AMD EPYC)."]}